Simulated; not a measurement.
{"material": "amorphous La₃₉Al₃₁Hf₃₀ oxide", "family": "amorphous high-κ oxides", "design": {"base": "La", "second": "Hf", "second_percent": 30, "third": "Al", "third_percent": 31, "fourth": null, "fourth_percent": 0, "nitrogen": 0}, "nominal_atomic_percent": {"Al": 11.7, "Hf": 11.32, "La": 14.72, "O": 62.26}, "method": "One cell of this glass, which learned potentials quenched from the melt and DFT then relaxed. One cell's values scatter about the glass's. Springs kept the hot anions from pairing. So fast a quench leaves more disorder than a real glass has, and the composition may really crystallise or unmix. VASP then calculated the cells in r²SCAN+rVV10 at one k-point, without spin. A cell counts as relaxed if no force is over 0.15 eV/Å. A learned potential proposes how the ions follow a strain or a field, and directions in which it slides are pinned. That can leave one cell's modulus a fifth too high. The moduli are Voigt's averages, an upper bound. Neighbours are counted within 1.32 times the cation's usual distance to its three nearest anions, and their means are over the cations. The mean bond length averages each kind of bond's median. The formation energy is from the elements' crystals and molecules, whose runs had their own cutoff and k-meshes, with no correction. The electrons' responses are plain r²SCAN's. The spectrum is of independent electrons on a finer mesh, with the empty bands raised by HSE06's shift. Tauc's line is fitted where α is 30,000 to 200,000 per cm, and no gap is given where it ends well below the cells' lowest transitions. The index is at 633 nm, from ε∞ in a finite field, with that spectrum's dispersion.", "check_against_measurements": {"summary": "Against measurements on dense films and bulk glasses of oxides and oxynitrides, this method's mean error, and its root-mean-square error in a change, were: density 1% low and 5% (45 cases); Young's modulus 18% low and 21% (29 cases); index 1% high and 3% (34 cases); dielectric constant κ 3% low and 37% (76 cases); Tauc gap 13% low and 23% (31 cases, and 1 with no value). Over amorphous materials of all sorts, they were 1% high and 2% for 50 bond lengths, and 1% high and 13% for 53 coordination numbers. No formation energy or thermal conductivity was compared.", "properties": {"density": {"bar": "met", "least_change_taken_as_resolved": "12%"}, "Young's modulus": {"bar": "missed, with an error in a change of 21% (23% among films), against a bar of 11% and 64% for predicting no change", "least_change_taken_as_resolved": "26%"}, "refractive index": {"bar": "missed, with an error in a change of 4.1% among films, against a bar of 3.5% and 19% for predicting no change", "least_change_taken_as_resolved": "7%"}, "dielectric constant κ": {"bar": "missed, with an error in a change of 37% (45% among films), against a bar of 15% and 90% for predicting no change", "least_change_taken_as_resolved": "57%"}, "Tauc gap": {"bar": "missed, with an error in a change of 23%, against a bar of 9% and 39% for predicting no change", "least_change_taken_as_resolved": "26%"}, "mean bond length": {"bar": "missed, with an error in a change of 2.7% among films, against a bar of 2% and 22% for predicting no change", "least_change_taken_as_resolved": "4%"}, "mean coordination number": {"bar": "missed, with an error in a change of 13% (15% among films), against a bar of 10% and 69% for predicting no change", "least_change_taken_as_resolved": "17%"}}}, "known_limit": "In the comparison with measurements, five of nine films with much La or Zr had a calculated κ of 1.6 to 1.8 times the measured one, though two of LaLuO₃ had a third too little. So a rise in κ that comes from adding either may not be real.", "atoms_in_the_cell": {"Al": 11, "Hf": 11, "La": 15, "O": 61}, "density_g_per_cm3": 6.438, "youngs_modulus_gpa": 99.484, "mean_coordination": 5.865, "mean_bond_length_angstrom": 2.204, "formation_energy_ev_per_atom": -3.592, "bulk_modulus_gpa": 97.737, "shear_modulus_gpa": 37.39, "failures": [], "structure_from_the_learned_potential": {"cubic_cell_side_angstrom": 11.175, "positions_angstrom": {"Al": [[0.156, 3.118, 6.399], [1.44, 0.054, 10.477], [4.362, 0.737, 9.347], [2.574, 2.631, 4.141], [3.836, 5.298, 4.052], [9.816, 1.198, 9.138], [10.153, 5.125, 2.413], [8.757, 4.873, 5.132], [10.268, 9.672, 10.624], [1.282, 3.149, 1.577], [10.544, 2.51, 3.883]], "Hf": [[6.913, 10.369, 3.575], [4.698, 7.174, 1.061], [9.68, 11.074, 6.158], [6.251, 5.737, 9.441], [7.01, 5.292, 1.993], [1.546, 6.837, 2.047], [1.359, 2.909, 9.286], [0.963, 8.708, 7.919], [8.534, 7.575, 7.863], [2.441, 5.96, 10.112], [7.212, 2.272, 3.927]], "La": [[4.455, 8.262, 8.201], [0.72, 10.778, 2.857], [4.301, 3.364, 0.55], [8.376, 3.458, 7.947], [8.906, 8.215, 1.899], [9.161, 1.257, 0.887], [6.947, 9.585, 10.633], [4.338, 3.941, 7.252], [6.475, 11.059, 7.095], [4.208, 10.79, 1.735], [2.945, 8.29, 4.74], [2.256, 0.577, 6.706], [10.208, 5.964, 10.395], [10.361, 7.867, 4.9], [6.373, 7.296, 4.957]], "O": [[8.658, 0.941, 7.698], [0.771, 4.792, 9.502], [2.535, 0.835, 4.363], [4.459, 6.833, 10.194], [8.943, 1.693, 3.216], [6.217, 3.851, 8.76], [4.8, 1.186, 10.998], [6.761, 3.347, 2.314], [8.906, 5.344, 1.179], [8.283, 5.704, 8.985], [5.948, 5.096, 0.222], [1.984, 2.836, 0.03], [5.83, 0.957, 3.304], [3.849, 3.686, 4.824], [2.808, 2.986, 2.444], [1.878, 2.958, 7.225], [2.559, 0.762, 9.274], [7.956, 5.853, 3.738], [0.963, 3.172, 4.677], [3.102, 5.708, 0.881], [1.095, 8.551, 3.317], [5.234, 9.362, 3.603], [9.127, 10.893, 10.03], [2.09, 10.986, 0.9], [10.63, 6.768, 2.765], [5.278, 6.064, 7.733], [10.467, 1.681, 5.51], [0.975, 6.983, 0.043], [2.756, 9.576, 7.114], [8.415, 6.476, 6.18], [10.037, 4.366, 6.339], [10.324, 10.149, 4.502], [10.786, 2.479, 8.118], [8.885, 2.433, 10.087], [1.013, 7.88, 6.088], [6.869, 7.879, 9.013], [8.022, 8.731, 3.974], [0.131, 1.235, 10.24], [5.71, 9.065, 6.37], [4.593, 1.426, 7.68], [8.687, 9.33, 6.882], [5.126, 5.786, 2.857], [0.159, 10.588, 7.216], [5.34, 10.438, 9.074], [4.953, 9.136, 0.421], [3.241, 8.056, 2.118], [10.448, 7.576, 8.345], [0.447, 4.69, 1.579], [0.675, 9.734, 9.841], [6.782, 7.359, 1.358], [2.269, 5.943, 3.651], [4.211, 6.481, 5.323], [10.365, 10.188, 1.158], [3.29, 4.163, 9.41], [9.219, 8.252, 10.733], [7.656, 0.372, 5.131], [2.265, 7.367, 8.694], [9.754, 4.11, 3.759], [7.468, 3.61, 5.467], [0.1, 2.005, 2.278], [7.551, 10.444, 1.667]]}}, "structure_relaxed_by_dft": {"cubic_cell_side_angstrom": 11.112, "positions_angstrom": {"Al": [[0.256, 3.048, 6.329], [1.429, 0.11, 10.441], [4.341, 0.715, 9.298], [2.619, 2.566, 4.073], [3.758, 5.202, 4.008], [9.81, 1.214, 9.043], [10.082, 5.056, 2.327], [8.773, 4.769, 5.104], [10.14, 9.723, 10.581], [1.343, 3.167, 1.525], [10.538, 2.541, 3.842]], "Hf": [[6.467, 10.126, 4.081], [4.679, 7.086, 1.052], [9.678, 10.98, 6.006], [6.276, 5.778, 9.394], [6.997, 5.198, 1.984], [1.49, 6.767, 1.959], [1.384, 2.945, 9.198], [0.942, 8.693, 7.862], [8.567, 7.534, 7.844], [2.426, 5.958, 9.982], [7.086, 2.172, 3.968]], "La": [[4.473, 8.222, 8.032], [0.704, 10.748, 2.831], [4.352, 3.344, 0.489], [8.408, 3.531, 7.918], [8.727, 8.577, 2.095], [9.14, 1.521, 0.869], [6.84, 9.548, 10.71], [4.377, 3.932, 7.174], [6.695, 11.007, 7.34], [4.233, 10.764, 1.801], [2.852, 8.159, 4.643], [2.4, 0.554, 6.623], [10.145, 6.064, 10.536], [10.255, 7.696, 4.762], [6.327, 6.92, 5.096]], "O": [[8.766, 0.989, 7.562], [0.721, 4.8, 9.496], [2.497, 0.776, 4.246], [4.483, 6.799, 10.031], [8.885, 1.841, 3.216], [6.192, 3.906, 8.748], [4.876, 1.153, 10.916], [6.539, 3.261, 2.347], [8.82, 4.795, 1.143], [8.299, 5.733, 9.028], [5.904, 5.103, 0.227], [2.038, 2.797, 11.105], [5.603, 0.869, 3.614], [3.889, 3.595, 4.789], [2.865, 3.003, 2.4], [1.957, 2.932, 7.146], [2.554, 0.755, 9.206], [7.932, 5.73, 3.731], [1.044, 3.155, 4.623], [3.106, 5.629, 0.791], [0.982, 8.446, 3.247], [4.746, 9.282, 3.627], [8.979, 10.886, 9.898], [2.071, 10.95, 0.924], [10.405, 6.772, 2.398], [5.59, 6.137, 7.506], [10.539, 1.6, 5.386], [1.052, 7.044, 11.076], [2.757, 9.461, 6.96], [8.49, 6.353, 6.189], [10.033, 4.246, 6.309], [10.083, 9.988, 4.293], [10.824, 2.437, 8.035], [8.846, 2.476, 9.939], [0.839, 7.804, 6.073], [6.902, 7.973, 8.939], [7.709, 8.528, 4.128], [0.111, 1.288, 10.221], [5.84, 9.279, 6.072], [4.689, 1.446, 7.679], [8.76, 9.269, 6.848], [5.089, 5.752, 2.891], [0.255, 10.538, 7.054], [5.207, 10.297, 9.029], [4.874, 9.028, 0.446], [3.161, 7.921, 2.057], [10.42, 7.58, 8.471], [0.492, 4.708, 1.509], [0.61, 9.761, 9.781], [6.797, 7.26, 1.33], [2.195, 5.859, 3.593], [4.081, 6.318, 5.375], [10.188, 10.39, 1.14], [3.263, 4.169, 9.258], [9.148, 8.297, 10.846], [7.624, 0.39, 5.201], [2.309, 7.362, 8.56], [9.885, 4.193, 3.792], [7.419, 3.569, 5.446], [0.123, 2.064, 2.227], [7.102, 10.309, 2.001]]}}, "run_times": ["melt and quench on the learned potential PET-MAD-S 1.6 (with VASP's single points, to correct its pressure), 6 runs (98 to 101 atoms): 5,148 to 9,460 s each on 4 vCPUs (AMD EPYC).", "r²SCAN+rVV10 relaxation in VASP, 6 runs (98 to 101 atoms): 529 to 2,645 s each on 16 vCPUs (AMD EPYC).", "r²SCAN response to a field in VASP, 4 runs (98 to 101 atoms): 1,614 to 2,492 s each on 16 vCPUs (AMD EPYC, Intel Xeon).", "r²SCAN+rVV10 force constants in VASP, 4 runs (98 to 101 atoms): 1,047 to 2,842 s each on 16 vCPUs (AMD EPYC, Intel Xeon).", "r²SCAN+rVV10 elastic constants in VASP, 6 runs (98 to 101 atoms): 1,766 to 3,369 s each on 16 vCPUs (AMD EPYC).", "HSE06 levels in VASP, 4 runs (98 to 101 atoms): 410 to 474 s each on 16 vCPUs (AMD EPYC).", "r²SCAN optical spectrum in VASP, 4 runs (98 to 101 atoms): 899 to 1,871 s each on 16 vCPUs (AMD EPYC)."]}